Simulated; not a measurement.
{"formula": "La3RhAg2In3", "space_group": "P-62m", "property": "Bader charges", "method": {"name": "r²SCAN, with Bader's analysis of the density", "program": "our DFT code", "known_error": "In our tests on over 100 crystals, our DFT code's and VASP's mean charges of an element differed by 0.01 e in the median, and by about 0.3 e at most, in perchlorates, where our DFT code's match a calculation with all the electrons."}, "notes": ["A Bader charge is not an oxidation state: in a salt it's usually smaller, and in an alloy it also counts how the atoms share the space.", "Our own script averages the atoms' charges, and gives any maximum of the density on a bond between two like atoms of a non-metal or metalloid to those atoms.", "Electrons between the atoms, as in an electride, count as an atom's unless the density has a maximum there."], "structure": {"cell": {"a": 7.632, "c": 4.484}, "sites": [["La", "3f", 0.3986, 0, 0], ["Rh", "1a", 0, 0, 0], ["Ag", "2d", "1/3", "2/3", 0.5], ["In", "3g", 0.765, 0, 0.5]], "relaxed_in": "r²SCAN", "starting_structure": "a calculated one from the Open Quantum Materials Database"}, "values": {"mean_charges_e": {"La": 1.38, "Rh": -1.21, "Ag": -1.08, "In": -0.25}, "mean_basin_volumes_Å3": {"La": 24.2, "Rh": 23.5, "Ag": 27.3, "In": 25.2}}, "ground_state": {"method": "r²SCAN", "program": "our DFT code", "energy_above_hull_meV_per_atom": 39, "magnetic_order": "none"}, "run_times": {"this_property": ["Our DFT code, r²SCAN single point with Bader charges (9 atoms, 539 k-points): 45 s on 4 vCPUs (AMD EPYC)."]}}